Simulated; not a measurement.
{"formula": "Sc3Co2In4", "space_group": "P-6", "property": "magnetic ground state among collinear orders", "method": {"name": "r²SCAN", "program": "dft", "known_error": "On metals of V to Ni other than oxides and halides in our tests, it told rightly whether a magnet has a net moment or is an antiferromagnet in 82 of 96, made strong magnets' net moments 14% too large on average, and gave moments to 13 of 22 that have no magnetic order. Its competing phases and elements may have used any of our builds. Put on one zero, their energies agreed within 0.13 meV per atom in nine of ten, but about one magnetic run in fifty ended in another state."}, "notes": ["The moments are spins alone, and a site's is that within a sphere whose radius is about 0.4 of its atom's shortest bond.", "A label such as Co1 counts that element's sites, in the structure's order.", "Moments that are too large can reverse the polarisation's sign, as they do in iron.", "r²SCAN puts the magnetic metals Cr, Fe and Co too low in energy beside many of their compounds, so one that has been made can seem unstable, most of all where that element is among its competing phases.", "In our tests r²SCAN made most magnetic metals' net moments too large, a few by over half. A weak moment can be several times too large, and even a large one may not be real."], "caution": "Some of these results are doubtful; see the notes after them.", "values": {"magnetic_order": "ferrimagnetic", "kind_of_order_is_decided_in_this_method": false, "net_moment_μB_per_formula_unit": 0.66, "magnetisation_T": 0.045, "site_moments_μB": {"Sc": 0.12, "Co1": 1.1, "Co2": -1.05}, "spin_polarisation_at_fermi_level_percent": -35, "list_of_orders": [{"order": "the ground state's order (spins opposed in none of the Co1–Co1 pairs at 3.36 Å, none of the Co2–Co2 pairs at 3.36 Å and all of the Co1–Co2 pairs at 4.75 Å)", "energy_meV_per_magnetic_atom": -15.3}, {"order": "spins opposed in none of the Co1–Co1 pairs at 3.36 Å, none of the Co2–Co2 pairs at 3.36 Å and 1/3 of the Co1–Co2 pairs at 4.75 Å", "energy_meV_per_magnetic_atom": -11.6}, {"order": "spins opposed in none of the Co1–Co1 pairs at 3.36 Å, none of the Co2–Co2 pairs at 3.36 Å and 2/3 of the Co1–Co2 pairs at 4.75 Å", "energy_meV_per_magnetic_atom": -10.9}, {"order": "parallel spins", "energy_meV_per_magnetic_atom": 0}, {"order": "spins opposed in all of the Co1–Co1 pairs at 3.36 Å, all of the Co2–Co2 pairs at 3.36 Å and half of the Co1–Co2 pairs at 4.75 Å (0.4 to 1.2 μB on Co)", "energy_meV_per_magnetic_atom": 47}]}, "structure": {"cell": {"a": 7.7, "c": 3.357}, "sites": [["Sc", "3j", 0.0436, 0.416, 0], ["Co", "1a", 0, 0, 0], ["Co", "1d", "1/3", "2/3", 0.5], ["In", "1f", "2/3", "1/3", 0.5], ["In", "3k", 0.2629, 0.2622, 0.5]], "relaxed_in": "r²SCAN", "starting_structure": "a calculated one, made by putting other elements into a structure from the Materials Project or the Crystallography Open Database and relaxing it with the learned potential PET-OMat"}, "ground_state": {"method": "r²SCAN", "program": "dft", "energy_above_hull_meV_per_atom": 14}, "notes_on_the_results": {"notes": ["By their coarse meshes of k-points, the list's energies can be several meV off.", "The polarisation is averaged over about 0.1 eV, and is negative since it favours the minority spin.", "The magnetic order is undecided, since the lowest states are too close to rank with confidence. One of them has opposed spins and no net moment, and the values are for another. Spins are parallel out to 3.36 Å, and opposed in all of the Co1–Co2 pairs at 4.75 Å and in none of the Co1–Co1 pairs at 6.71 Å.", "This is the lowest state found from nine collinear starts. The list's distances and energies, per Co, are from rougher runs with fewer k-points, on the structure relaxed from parallel spins. With the two compared states relaxed and with the full k-points, this state lies 15.3 meV per Co below parallel spins. The list leaves out further states, from −0.8 up."]}}